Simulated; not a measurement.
{"formula": "Hf2NbC3", "space_group": "Pnma", "property": "plasma frequency and Fermi velocity", "method": {"name": "r²SCAN", "program": "The DFT code and BoltzTraP2 26.3.1", "known_error": "In our tests on 28 metals, its plasma frequencies missed the measured ones by 13% in the median and were mostly too high, most of all in the magnets Fe and FeSn, at 1.7 and 2.6 times the measured."}, "notes": ["BoltzTraP2 interpolated the bands from 2135 irreducible k-points. The sums over the Fermi surface are at 300 K, without spin–orbit coupling. The plasma frequency is Drude's, unscreened. All electrons are taken to have one mean free path λ, which isn't calculated. Correlations that make electrons heavier are left out."], "values": {"plasma_frequency_eV": 4.47, "rms_fermi_velocity_1e5_m_per_s": 6.4, "resistivity_times_mean_free_path_1e-16_ohm_m2": 16.4, "lowest_plasma_frequency_eV": 4.0, "highest_plasma_frequency_eV": 4.88, "resistivity_times_mean_free_path_along_best_axis_1e-16_ohm_m2": 14.0, "resistivity_times_mean_free_path_along_worst_axis_1e-16_ohm_m2": 19.6}, "structure": {"cell": {"a": 6.478, "b": 4.583, "c": 9.721}, "sites": [["Hf", "4c", 0.1239, 0.25, 0.2493], ["Hf", "4c", 0.1266, 0.25, 0.9171], ["Nb", "4c", 0.124, 0.25, 0.5844], ["C", "4c", 0.3719, 0.25, 0.4179], ["C", "4c", 0.3753, 0.25, 0.7507], ["C", "4c", 0.3778, 0.25, 0.0817]], "relaxed_in": "r²SCAN", "starting_structure": "a calculated one from the Alexandria database"}, "ground_state": {"method": "r²SCAN", "program": "dft", "energy_above_hull_meV_per_atom": 5, "magnetic_order": "none"}, "notes_on_the_results": {"notes": ["The plasma frequency is 4.88 eV along b, 4.48 along a and 4.00 along c, with a root mean square of 4.47. On their own k-mesh, these sums have 0.22 states per eV and atom at the Fermi level.", "The resistivity times λ is 14.0 × 10⁻¹⁶ Ω m² along b, 16.5 along a and 19.6 along c, with a harmonic mean of 16.4."]}, "run_times": {"this_property": ["r²SCAN single point with band energies, 11 runs (24 atoms, 168 k-points): from 19 s (bands at 54 k-points) to 99 s (bands at 712 k-points) on 16 vCPUs, summing to 11 min.", "BoltzTraP2, band interpolation and Boltzmann transport, 5 runs (24 atoms, 9 bands): from 6 s (54 irreducible k-points) to 26 s (2,135 irreducible k-points) on 4 vCPUs (Intel Xeon), summing to 53 s.", "Together these used 3.1 vCPU-hours."]}}